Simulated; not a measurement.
{"formula": "Ag6Au5Bi", "space_group": "Cmmm", "property": "electric field gradients and quadrupole couplings", "method": {"name": "r²SCAN", "program": "dft", "known_error": "These runs use's own PAW data, which differ from the ground state's."}, "notes": ["Spin–orbit coupling is left out, which can move the gradients at and beside Au and Bi. In our tests it moved some heavy elements' by next to nothing, and Bi's in Bi₂Se₃ by over half."], "caution": "Some of these results are doubtful; see the notes after them.", "structure": {"cell": {"a": 4.12, "b": 12.582, "c": 8.511}, "sites": [["Ag", "4k", 0, 0, 0.2341], ["Ag", "8n", 0, 0.3302, 0.2411], ["Au", "2b", 0.5, 0, 0], ["Au", "4i", 0, 0.1672, 0], ["Au", "4j", 0, 0.1735, 0.5], ["Bi", "2c", 0.5, 0, 0.5]], "relaxed_in": "r²SCAN", "starting_structure": "a calculated one from the Alexandria database"}, "values": {"sites": {"Ag1": {"Vzz_1e21_V_per_m2": 1.57, "asymmetry": 0.28}, "Ag2": {"Vzz_1e21_V_per_m2": -1.82, "asymmetry": 0.91}, "Au1": {"Vzz_1e21_V_per_m2": 6.86, "asymmetry": 0.2, "isotope": "197Au", "quadrupole_coupling_size_MHz": 90.7, "highest_NQR_line_MHz": 45.6}, "Au2": {"Vzz_1e21_V_per_m2": 3.72, "asymmetry": 0.36, "isotope": "197Au", "quadrupole_coupling_size_MHz": 49.1, "highest_NQR_line_MHz": 25.1}, "Au3": {"Vzz_1e21_V_per_m2": null}, "Bi": {"Vzz_1e21_V_per_m2": -19.0, "asymmetry": 0.35, "Vzz_axis": "along c", "isotope": "209Bi", "quadrupole_coupling_size_MHz": 194, "highest_NQR_line_MHz": 32.0}}}, "ground_state": {"method": "r²SCAN", "program": "dft", "energy_above_hull_meV_per_atom": 51, "magnetic_order": "none"}, "notes_on_the_results": {"notes": ["The gradients are for atoms at rest. Vzz is the tensor's principal value of largest size. A coupling is the size of eQVzz/h, for the isotope's tabulated quadrupole moment Q (Stone, IAEA, INDC(NDS)-0833, 2021, and for Bi arXiv:2503.19488). A site's number counts its element's sites in the structure's order.", "In 10²¹ V/m², Vzz comes out as −1.24 (asymmetry 0.94) at Au3. That isn't given as a value, since it changes much with the k-points.", "At Bi, a coarser mesh of k-points changes the gradient by 12%.", "By Löwdin's projections in the DFT code, Bi's p orbital along the axis of Vzz holds 1.28 electrons, and the two across it 1.17 each on average. These counts move charge from anions to cations, so they compare only between sites with like neighbours, and to about 0.03 electron. In our tests an imbalance of under 0.2 electron followed the gradient poorly.", "The gradient at Au1 and Au2 is less sure than the known error says. Those of linear gold(I) were 11 to 38% too small, and those of square-planar gold(III) up to 1.9 mm/s off, most of all where the measured one is near zero.", "At Ag1, Ag2, Au1 and Au2, a coarser mesh of k-points may change the gradient by up to a quarter, or by 0.04 × 10²¹ V/m² where it is small.", "Where the asymmetry is near 1, Vzz's sign and axis say little."]}, "run_times": {"this_property": ["r²SCAN single point with electric field gradients (12 atoms, 864 k-points): 2.2 min on 4 vCPUs (Intel Xeon).", "r²SCAN single point with electric field gradients on a coarser k-mesh as a check (12 atoms, 400 k-points): 33 s on 4 vCPUs (Intel Xeon).", "r²SCAN single point (12 atoms, 384 k-points): 66 s on 4 vCPUs (AMD EPYC).", "Together these used 16 vCPU-minutes."]}}